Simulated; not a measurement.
{"material": "amorphous Si₅₁H₄₉ at 1.882 g/cm³", "family": "covalent amorphous films", "design": {"base": "Si", "second": "H", "second_percent": 49, "third": null, "third_percent": 0, "fourth": null, "fourth_percent": 0, "packing": 93}, "nominal_atomic_percent": {"H": 49.0, "Si": 51.0}, "method": "One cell of this glass, which learned potentials quenched from the melt and DFT then relaxed. One cell's values scatter about the glass's. Springs hindered gas molecules from forming while it was hot, and where there is Si they also hinder any O from bonding to C or H. The density is an input. So fast a quench leaves far more dangling bonds than a real film has, and the composition may really crystallise or unmix. VASP then calculated the cells in r²SCAN+rVV10 at one k-point, without spin. A cell counts as relaxed if no force is over 0.15 eV/Å. A learned potential proposes how the ions follow a strain or a field, and directions in which it slides are pinned. That can leave one cell's modulus a fifth too high. The moduli are Voigt's averages, an upper bound. Neighbours are counted within 0.4 Å of the sum of their covalent radii but not across four-membered rings, and their means are over the atoms other than hydrogen. The mean bond length averages each kind of bond's median, and leaves out bonds to hydrogen. The formation energy is from the elements' crystals and molecules, whose runs had their own cutoff and k-meshes, with no correction. The electrons' responses are plain r²SCAN's. The spectrum is of independent electrons on a finer mesh, with the empty bands raised by HSE06's shift. The index is at 633 nm, from ε∞ in a finite field, with that spectrum's dispersion. A defect's absorption can pull a cell's index below √ε∞.", "check_against_measurements": {"summary": "Against measurements on deposited films, at their measured densities, this method's mean error, and its root-mean-square error in a change, were: Young's modulus 15% high and 31% (9 cases, and 4 with no value); index 31% high and 76% (10 cases, and 7 with no value); dielectric constant κ 4% low and 23% (13 cases, and 1 with no value). Over amorphous materials of all sorts, they were 1% high and 2% for 50 bond lengths, and 1% high and 13% for 53 coordination numbers. The index did no better than predicting no change. No formation energy or thermal conductivity was compared.", "properties": {"Young's modulus": {"bar": "missed, with an error in a change of 31%, against a bar of 22% and 143% for predicting no change", "least_change_taken_as_resolved": "37%"}, "dielectric constant κ": {"bar": "missed, with an error in a change of 23%, against a bar of 15% and 40% for predicting no change", "least_change_taken_as_resolved": "27%"}, "mean bond length": {"bar": "missed, with an error in a change of 2.7% among films, against a bar of 2% and 22% for predicting no change", "least_change_taken_as_resolved": "4%"}, "mean coordination number": {"bar": "missed, with an error in a change of 13% (15% among films), against a bar of 10% and 69% for predicting no change", "least_change_taken_as_resolved": "17%"}}, "failed": {"refractive index": "an error in a change of 76%, against a bar of 3.5% and 18% for predicting no change"}}, "atoms_in_the_cell": {"H": 74, "Si": 77}, "density_g_per_cm3": 1.882, "youngs_modulus_gpa": 49.108, "mean_coordination": 3.961, "mean_bond_length_angstrom": 2.321, "formation_energy_ev_per_atom": 0.179, "pressure_gpa": 3.794, "bulk_modulus_gpa": 44.292, "shear_modulus_gpa": 18.669, "hse06_gap_between_levels_at_gamma_ev": 0.411, "failures": ["It gave no response to a field. The electrons didn't reach self-consistency."], "structure_from_the_learned_potential": {"cubic_cell_side_angstrom": 12.544, "positions_angstrom": {"H": [[11.395, 9.795, 11.799], [6.485, 10.653, 4.34], [2.834, 4.888, 4.099], [1.029, 5.797, 2.636], [9.235, 7.742, 2.958], [4.216, 0.667, 7.901], [12.543, 11.674, 11.141], [2.51, 9.797, 8.174], [9.544, 10.966, 8.145], [1.209, 7.352, 3.737], [0.317, 8.569, 9.511], [10.557, 4.275, 0.656], [2.863, 0.718, 0.116], [5.045, 4.85, 4.736], [2.373, 0.223, 9.22], [9.416, 6.376, 4.498], [4.134, 1.998, 9.449], [7.293, 10.741, 9.669], [10.051, 1.07, 5.972], [11.978, 0.957, 9.499], [1.667, 4.992, 0.47], [10.748, 8.002, 10.746], [7.924, 8.671, 9.905], [7.849, 1.483, 1.925], [2.219, 3.709, 2.346], [6.167, 10.165, 2.071], [8.335, 7.923, 0.582], [11.198, 2.652, 2.43], [0.635, 4.138, 4.688], [4.08, 0.129, 10.425], [9.036, 11.262, 5.465], [0.281, 4.264, 11.241], [9.819, 0.089, 11.301], [11.2, 11.808, 6.981], [11.198, 3.673, 6.39], [10.198, 6.045, 11.99], [9.267, 3.471, 7.662], [1.7, 7.435, 0.775], [4.594, 2.952, 4.879], [1.831, 9.453, 4.6], [8.794, 0.121, 3.623], [8.142, 1.205, 7.165], [8.698, 0.277, 9.205], [10.945, 5.881, 2.761], [11.875, 2.492, 11.305], [0.141, 9.659, 7.411], [10.587, 7.948, 0.519], [9.567, 10.188, 10.401], [10.309, 9.404, 6.149], [11.495, 8.4, 3.0], [2.744, 10.761, 5.874], [0.746, 11.594, 0.881], [5.997, 0.153, 9.03], [8.919, 5.649, 0.98], [6.243, 0.023, 2.345], [2.716, 11.182, 3.475], [10.375, 1.889, 0.428], [11.177, 11.816, 9.638], [11.164, 2.583, 4.334], [2.633, 7.542, 5.589], [7.671, 11.874, 7.599], [10.973, 11.911, 0.402], [2.388, 2.341, 4.029], [10.163, 0.945, 1.913], [6.302, 2.604, 7.468], [5.314, 11.146, 6.029], [12.442, 7.802, 11.823], [12.093, 8.597, 5.131], [7.18, 9.386, 11.741], [1.359, 11.688, 7.582], [8.418, 9.928, 7.242], [1.686, 10.736, 10.574], [12.004, 5.771, 0.831], [7.206, 12.3, 0.576]], "Si": [[5.145, 0.549, 3.181], [10.844, 9.405, 0.574], [1.686, 6.656, 6.327], [4.275, 5.023, 7.622], [1.935, 4.606, 5.246], [11.379, 0.654, 6.487], [7.019, 9.271, 4.467], [7.439, 5.164, 6.624], [4.024, 3.425, 12.467], [10.308, 3.497, 8.726], [0.573, 5.029, 1.467], [7.139, 1.769, 6.243], [5.392, 5.878, 5.742], [2.399, 1.919, 11.902], [5.466, 10.001, 7.197], [11.942, 1.901, 8.353], [2.404, 9.914, 11.579], [3.04, 12.312, 2.548], [10.53, 3.687, 5.066], [5.527, 0.285, 5.425], [0.17, 1.926, 12.377], [6.115, 2.546, 12.172], [5.934, 8.582, 11.915], [2.017, 11.982, 6.285], [5.1, 2.847, 3.488], [7.693, 2.844, 1.352], [6.758, 0.329, 11.821], [2.949, 6.817, 8.328], [1.359, 7.896, 11.948], [9.682, 3.175, 0.225], [4.204, 6.119, 1.524], [7.469, 8.938, 6.694], [10.775, 5.836, 4.231], [6.502, 6.237, 11.312], [9.991, 10.233, 4.966], [9.795, 12.24, 2.594], [12.073, 7.198, 5.611], [3.649, 3.979, 2.124], [8.469, 7.015, 7.494], [6.633, 11.441, 8.549], [8.693, 0.753, 10.607], [10.821, 7.188, 7.525], [4.22, 5.649, 11.754], [10.42, 10.615, 9.27], [9.073, 3.039, 10.574], [11.602, 11.271, 3.711], [10.123, 6.666, 10.656], [8.209, 3.55, 5.136], [0.787, 4.812, 9.959], [0.388, 0.2, 4.842], [5.472, 7.606, 4.195], [5.044, 9.531, 1.325], [3.755, 9.002, 8.327], [7.773, 6.565, 0.758], [2.888, 3.286, 6.83], [7.048, 4.053, 3.179], [2.365, 6.385, 10.511], [3.672, 1.053, 6.579], [12.299, 9.505, 2.383], [4.862, 11.725, 11.249], [8.886, 9.17, 3.163], [11.882, 9.023, 8.489], [1.392, 3.049, 8.565], [11.318, 5.542, 9.047], [1.718, 8.692, 3.337], [3.829, 8.094, 2.647], [12.337, 12.227, 12.483], [8.021, 7.196, 9.77], [2.734, 1.572, 9.701], [4.429, 9.549, 10.484], [6.273, 4.059, 8.335], [0.032, 2.806, 1.935], [6.351, 6.183, 2.518], [3.58, 11.177, 0.577], [1.479, 1.461, 3.246], [6.977, 3.951, 10.527], [8.922, 10.503, 1.287]]}}, "structure_relaxed_by_dft": {"cubic_cell_side_angstrom": 12.544, "positions_angstrom": {"H": [[11.421, 9.811, 11.758], [6.548, 10.745, 4.579], [2.776, 4.994, 4.066], [1.028, 5.871, 2.595], [9.165, 7.771, 2.913], [4.125, 0.689, 7.915], [0.176, 11.681, 11.197], [2.62, 9.786, 8.407], [9.599, 11.037, 8.121], [1.223, 7.371, 3.776], [0.305, 8.52, 9.483], [10.572, 4.244, 0.596], [2.963, 0.869, 0.197], [4.946, 4.965, 4.663], [2.35, 0.202, 9.298], [9.462, 6.469, 4.511], [4.178, 1.937, 9.511], [7.085, 10.728, 9.405], [10.029, 1.081, 5.958], [11.986, 0.964, 9.462], [1.619, 4.969, 0.421], [10.762, 8.018, 10.72], [7.827, 8.667, 9.846], [7.842, 1.48, 1.897], [2.222, 3.73, 2.312], [6.071, 10.341, 2.323], [8.435, 7.864, 0.548], [11.159, 2.705, 2.457], [0.613, 4.188, 4.723], [4.13, 12.392, 10.206], [9.009, 11.235, 5.51], [0.242, 4.154, 11.163], [9.775, 0.013, 11.25], [11.22, 11.822, 6.992], [11.158, 3.938, 6.457], [10.154, 6.061, 11.993], [9.284, 3.521, 7.66], [1.662, 7.382, 0.821], [4.539, 3.057, 4.898], [1.803, 9.526, 4.592], [8.728, 0.103, 3.638], [8.002, 1.436, 7.326], [8.625, 0.229, 9.14], [10.935, 5.945, 2.697], [11.887, 2.449, 11.332], [0.154, 9.632, 7.375], [10.564, 7.94, 0.501], [9.52, 10.111, 10.332], [10.281, 9.321, 6.108], [11.493, 8.345, 3.014], [2.628, 10.668, 6.001], [0.736, 11.632, 1.007], [5.966, 0.182, 8.668], [8.929, 5.613, 1.033], [6.177, 0.187, 2.249], [2.73, 11.265, 3.524], [10.348, 1.834, 0.393], [11.23, 11.733, 9.726], [11.354, 2.677, 4.483], [2.673, 7.589, 5.626], [7.775, 11.804, 7.383], [11.004, 11.953, 0.321], [2.359, 2.365, 4.11], [10.166, 0.992, 1.95], [6.085, 2.618, 7.44], [4.76, 10.0, 5.814], [12.423, 7.805, 11.816], [12.148, 8.646, 5.19], [7.417, 9.438, 11.974], [1.323, 11.858, 7.625], [8.387, 9.8, 7.392], [1.827, 10.641, 10.587], [11.972, 5.799, 0.796], [7.203, 12.292, 0.537]], "Si": [[5.143, 0.658, 3.2], [10.879, 9.386, 0.525], [1.729, 6.685, 6.352], [4.263, 5.035, 7.587], [1.935, 4.64, 5.24], [11.37, 0.654, 6.449], [7.03, 9.317, 4.522], [7.43, 5.099, 6.558], [4.052, 3.506, 12.462], [10.339, 3.492, 8.711], [0.549, 5.073, 1.449], [7.112, 1.852, 6.21], [5.389, 5.915, 5.713], [2.424, 1.992, 11.912], [5.402, 9.767, 7.139], [11.983, 1.905, 8.306], [2.447, 9.861, 11.691], [3.034, 12.399, 2.587], [10.607, 3.801, 5.08], [5.658, 0.24, 5.425], [0.198, 1.956, 12.433], [6.095, 2.519, 12.15], [6.126, 8.653, 12.129], [2.001, 11.978, 6.3], [5.054, 2.936, 3.51], [7.684, 2.84, 1.315], [6.731, 0.303, 11.776], [2.949, 6.794, 8.382], [1.34, 7.868, 11.996], [9.681, 3.138, 0.195], [4.208, 6.206, 1.526], [7.486, 8.832, 6.73], [10.814, 5.924, 4.177], [6.594, 6.106, 11.275], [9.961, 10.222, 4.974], [9.758, 12.29, 2.613], [12.127, 7.224, 5.601], [3.647, 4.066, 2.114], [8.488, 6.914, 7.487], [6.595, 11.462, 8.195], [8.665, 0.701, 10.545], [10.844, 7.134, 7.497], [4.282, 5.742, 11.761], [10.423, 10.592, 9.259], [9.095, 2.984, 10.54], [11.563, 11.247, 3.697], [10.117, 6.685, 10.656], [8.288, 3.53, 5.063], [0.812, 4.781, 9.947], [0.378, 0.168, 4.814], [5.494, 7.652, 4.172], [5.091, 9.647, 1.442], [3.838, 8.926, 8.539], [7.796, 6.537, 0.738], [2.932, 3.255, 6.752], [7.043, 4.067, 3.154], [2.36, 6.359, 10.559], [3.737, 0.994, 6.519], [12.26, 9.47, 2.377], [4.853, 11.647, 11.256], [8.845, 9.195, 3.162], [11.879, 8.998, 8.454], [1.448, 3.045, 8.518], [11.336, 5.542, 9.074], [1.692, 8.724, 3.35], [3.807, 8.166, 2.661], [12.409, 12.251, 12.519], [8.015, 7.189, 9.76], [2.747, 1.566, 9.716], [4.505, 9.396, 10.696], [6.245, 4.012, 8.275], [0.007, 2.864, 1.979], [6.365, 6.211, 2.503], [3.578, 11.233, 0.626], [1.451, 1.516, 3.282], [6.982, 3.852, 10.461], [8.984, 10.522, 1.282]]}}, "run_times": ["melt and quenches on learned NEPs in LAMMPS, and an anneal on PET-MAD-S 1.6, 6 runs (151 atoms): 7,262 to 8,896 s each on 4 vCPUs (AMD EPYC).", "r²SCAN+rVV10 relaxation in VASP, 6 runs (151 atoms): 440 to 1,036 s each on 16 vCPUs (AMD EPYC, Intel Xeon).", "r²SCAN response to a field in VASP, with no result: 1,629 s on 16 vCPUs (Intel Xeon).", "r²SCAN+rVV10 elastic constants in VASP, 6 runs (151 atoms): 670 to 1,041 s each on 16 vCPUs (AMD EPYC, Intel Xeon).", "HSE06 levels in VASP, 4 runs (151 atoms): 60 to 95 s each on 16 vCPUs (AMD EPYC, Intel Xeon).", "r²SCAN optical spectrum in VASP, 4 runs (151 atoms): 255 to 306 s each on 16 vCPUs (AMD EPYC, Intel Xeon).", "r²SCAN response to a field in VASP, 3 runs (151 atoms): 581 to 964 s each on 16 vCPUs (AMD EPYC, Intel Xeon).", "r²SCAN+rVV10 force constants in VASP, 3 runs (151 atoms): 457 to 588 s each on 16 vCPUs (AMD EPYC, Intel Xeon)."]}